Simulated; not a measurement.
{"fragment": "Ru(CH2C(CH)CH2)(C6H6)", "formula": "RuC10H11", "abbreviations": {"C6H6": "benzene, C6H6"}, "face": "Ru(0001)", "about": "Part of a network of reactions for the thermal atomic layer deposition of Ru on itself. The slab was cut from the crystal at rev-vdW-DF2's lattice (a = 2.711, c = 4.276 Å), and is 6.4 Å thick, with its lowest 50% of atoms held. In rev-vdW-DF2's tests of this slab with Cl, CO and an adatom, a finer k-mesh than the energies' moved an energy of adsorption by up to 0.01 eV (0.5%), a wider cell (where the site was the same) by 0.01 eV (0.6%), and more held layers by 0.07 eV (3.3%), where the percentages are of those energies' mean size.", "method": "Plane-wave PAW DFT. rev-vdW-DF2 made the structures and vibrations, from starts that learned potentials proposed, and r²SCAN+rVV10, optB88-vdW and RPBE are single points on those structures. optB88-vdW is close kin to rev-vdW-DF2, so their agreement shows little, and RPBE has no dispersion, so it binds large fragments too weakly. A star marks what is adsorbed. Each fragment is alone in its cell on a clean face, where a film that grows is crowded and rough. Energies are electronic, with no zero-point energy unless they say so. The slab is Ru100, with its lowest 50 atoms held, in a cell of 1.59 nm² by 25 Å, with a dipole correction. Its k-mesh is 2×2 shifted for structures and 3×3 shifted for energies, which are extrapolated from a Gaussian smearing of 0.2 eV. Each energy had a search for lower electronic states. rev-vdW-DF2's also tested for a magnet, and the other methods have spin only where it found one. Free molecules and solids were relaxed in rev-vdW-DF2 too, in cells and meshes of their own, and each method has one cutoff for them and the slab. Atoms count as bonded within 1.22 times the sum of their covalent radii plus 0.1 Å, and hollows of different stacking aren't told apart. Wavenumbers are with the slab held still, so by the reduced mass the stretch of a bond to one of its atoms is too low, by up to about half where that atom is much the lighter.", "search": "The learned potential PET-MAD relaxed 112 starts, which were made by docking it at random sites. It then tried 96 changes to the lowest. Another learned potential relaxed 144 more starts. DFT relaxed 4 of the proposed structures.", "known_errors": ["Against 9 binding energies of H, O and small molecules on Ru, Rh and Ir, derived from measurements, the mean absolute error was 0.33 eV (29% of the mean size) in rev-vdW-DF2, 0.49 (43%) in r²SCAN+rVV10, 0.33 (29%) in optB88-vdW and 0.29 (25%) in RPBE. In rev-vdW-DF2, all of them were too strong. RPBE's error is mostly that of NH₃ and two alkanes, which it binds too weakly or not at all. In rev-vdW-DF2, 7 differences between them of over 0.2 eV (0.61 on average) were 25% off, and 100% had the right sign. So rev-vdW-DF2 missed our pass mark (0.2 eV and 25%, with differences under 50% off and 85% right in sign). Trends between faces are barely tested. No measured case had a halogen, a precursor or a large ligand, or was on Mo or a compound.", "In all 26 whole reactions that were checked against tabulated enthalpies (of metal halides, carbonyls and RuO₄), all four methods put the way from the gaseous precursor to the film too far uphill, by a mean 1.6 to 1.9 eV a molecule (47% to 57% of the mean size). Their spread doesn't show this error, and how it's shared among the steps is unknown.", "A random 75 early fragments were searched again, about three times as hard and from another seed. In rev-vdW-DF2 that found a state over 0.1 eV lower (3% of a mean formation energy) in 6 of them, by at most 0.8 eV. The larger ones among them had had about 50 to 65 starts on PET-MAD, where later ones have 112."], "first_starts_that_became_something_else_on_PET-MAD": {"Ru(CH2CCH2)(C6H6)(CH)*": 1, "Ru([CH]1[CH][CH]2[CH][CH]2[CH]1)(CH2C(CH)CH2)*": 1, "Ru(cyclo[CH(CHC(CH2)2)CHCHCHCHCH])*": 1, "Ru(CH2C(C)CH2)(C6H6)* + H*": 1, "others": 1}, "formation_energy_eV": {"reaction": "Ru(solid) + 10 CH4(g) → Ru(CH2C(CH)CH2)(C6H6)* + 14.5 H2(g)", "rev-vdW-DF2": 8.54, "r²SCAN+rVV10": 9.52, "optB88-vdW": 8.58, "RPBE": 11.94, "range": "3.40 eV, 35% of their mean size (0.98 eV without RPBE)", "signs": "agree"}, "in_rev-vdW-DF2": {"bonded": "Ru to 3 Ru; C to 2 Ru; C to 1 Ru (×3)", "bonds_to_the_slab_Å": {"Ru1–Ru(s)": [2.61, 2.63, 2.75], "C14–Ru(s)": [2.07, 2.52], "C16–Ru(s)": [2.35], "C17–Ru(s)": [2.21], "C20–Ru(s)": [2.19]}, "own_bonds_Å": {"Ru1–C2": 2.26, "Ru1–C4": 2.29, "C2–C4": 1.42, "Ru1–C6": 2.27, "C4–C6": 1.42, "Ru1–C8": 2.25, "C6–C8": 1.42, "Ru1–C10": 2.27, "C8–C10": 1.42, "Ru1–C12": 2.26, "C2–C12": 1.43, "C10–C12": 1.41, "Ru1–C14": 2.1, "C14–H15": 1.14, "C14–C16": 1.48, "C16–C17": 1.43, "C16–C20": 1.47}, "bader_charge_e": -0.29, "bader_charges_e": {"Ru1": 0.43, "C2": -0.08, "C4": -0.07, "C6": -0.07, "C8": -0.07, "C10": -0.06, "C12": -0.07, "C14": -0.37, "C16": -0.07, "C17": -0.16, "C20": -0.16}, "work_function_eV": {"clean": 5.29, "with_it": 4.18}, "d_band_centre_of_the_bonded_atoms_when_clean_eV": -1.46, "largest_move_of_a_slab_atom_Å": 0.1, "wavenumbers_cm-1": "37 48 59 85 104 115 147 198 269 282 294 298 338 380 385 407 420 465 580 585 598 601 611 665 719 766 829 843 853 862 894 903 919 925 941 963 970 985 991 993 1000 1082 1125 1130 1133 1252 1286 1315 1370 1397 1421 1421 1425 1479 1489 2487 2974 2994 3046 3055 3075 3076 3091 3101 3110 3113", "poses_and_their_eV_above_it_on_the_structures_mesh": [["Ru to 3 Ru; C to 2 Ru; C to 1 Ru (×3)", 0.0], ["Ru to 3 Ru; C to 1 Ru (×3)", 0.01], ["Ru to 3 Ru; C to 1 Ru (×5); C to 2 Ru (×2)", 0.17]], "structure_Å": "Ru1 0.00 0.00 2.15; C2 -1.68 1.02 3.27; H3 -2.40 1.73 2.86; C4 -1.98 -0.37 3.26; H5 -2.92 -0.71 2.83; C6 -1.01 -1.31 3.70; H7 -1.21 -2.38 3.63; C8 0.22 -0.85 4.23; H9 0.98 -1.56 4.56; C10 0.49 0.55 4.30; H11 1.46 0.89 4.66; C12 -0.44 1.49 3.79; H13 -0.21 2.55 3.79; C14 2.07 0.04 1.79; H15 2.49 1.08 2.00; C16 3.08 -1.00 2.10; C17 4.44 -0.58 2.25; H18 4.64 0.45 2.55; H19 5.16 -1.31 2.64; C20 2.72 -2.42 2.17; H21 3.47 -3.04 2.69; H22 1.70 -2.62 2.51; Ru(s) -1.35 -0.65 -0.01; Ru(s) 1.31 -0.63 -0.02; Ru(s) 0.01 1.77 0.05; Ru(s) 2.75 1.71 0.03; Ru(s) 4.18 -0.64 0.05; Ru(s) 2.75 -2.96 0.06"}, "run_times": ["a search for a fragment's poses with the learned potential PET-MAD (122 atoms): 1,269 s on 16 vCPUs (AMD EPYC).", "relaxations with a learned potential, and not DFT (122 atoms): 42 s on one shared H100.", "rev-vdW-DF2 relaxation of a slab, 5 runs (100 to 122 atoms): 82 to 1,165 s each on 16 vCPUs (AMD EPYC).", "rev-vdW-DF2 single point on a slab, with a search for lower electronic states, 3 runs (100 to 122 atoms): 47 to 1,204 s each on 16 vCPUs (AMD EPYC).", "r²SCAN+rVV10 single point on a slab, with a search for lower electronic states, 2 runs (100 to 122 atoms): 266 to 442 s each on 16 vCPUs (AMD EPYC).", "optB88-vdW single point on a slab, with a search for lower electronic states, 2 runs (100 to 122 atoms): 78 to 200 s each on 16 vCPUs (AMD EPYC).", "RPBE single point on a slab, with a search for lower electronic states, 2 runs (100 to 122 atoms): 54 to 149 s each on 16 vCPUs (AMD EPYC).", "a run of the DFT code that needed more memory (122 atoms): 1,127 s on 16 vCPUs (AMD EPYC).", "rev-vdW-DF2 single point on a slab, with a search for lower electronic states (122 atoms): 542 s on 32 vCPUs (Intel Xeon).", "rev-vdW-DF2 force constants of an adsorbate by finite differences in the DFT code, 4 runs (122 atoms): 1,447 to 2,933 s each on 16 vCPUs (AMD EPYC, Intel Xeon)."]}